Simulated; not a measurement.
{"formula": "Ca3La4O9", "space_group": "R3", "property": "quasiparticle band gap", "method": {"name": "G₀W₀ from r²SCAN with the DFT code's correction for the incomplete basis and the self-energy's off-diagonal terms, without phonons or spin–orbit coupling, but for the values that name the coupling", "program": "The DFT code, with the basis correction and the off-diagonal terms from", "known_error": "In our tests on 3 compounds of La or Th, G₀W₀ from r²SCAN with the basis correction and the off-diagonal terms missed 3 measured band gaps by 0.4 eV on average (by 7% in the median) and by 0.6 at worst, and was always too wide. Spin–orbit coupling was included in those tests."}, "notes": ["For the gap with spin–orbit coupling, each band edge is moved as the coupling moves it in r²SCAN.", "Excitons absorb light below this gap: by some tens of meV in a covalent semiconductor, by up to several tenths of an eV in an oxide, and by 1 to 4 eV where molecular ions or separate groups, such as NO₂⁻ or VO₄³⁻, hold them.", "Coordinates of k are in the reciprocal axes of the conventional cell."], "caution": "Some of these results are doubtful; see the notes after them.", "structure": {"cell": {"a": 6.029, "c": 26.612}, "sites": [["Ca", "3a", 0, 0, 0], ["Ca", "3a", 0, 0, 0.1808], ["Ca", "3a", 0, 0, 0.5635], ["La", "3a", 0, 0, 0.3064], ["La", "3a", 0, 0, 0.4365], ["La", "3a", 0, 0, 0.7376], ["La", "3a", 0, 0, 0.8722], ["O", "9b", 0.0229, 0.6668, 0.036], ["O", "9b", 0.0269, 0.3381, 0.9225], ["O", "9b", 0.0233, 0.6948, 0.4857]], "relaxed_in": "r²SCAN", "starting_structure": "a guess, made by putting other elements into a known structure and scaling its cell"}, "values": {"band_gap_eV": 5.41, "gap_type": "direct, or nearly so", "valence_top_at": "Γ", "conduction_bottom_at": "Γ", "least_direct_gap_eV": 5.41, "numerical_error_eV": 0.26, "quasiparticle_weight_at_valence_top": 0.76, "quasiparticle_weight_at_conduction_bottom": 0.82, "gap_between_the_same_states_in_r²SCAN_eV": 3.85, "gap_between_the_same_states_with_bare_exchange_eV": 14.0, "band_gap_with_spin_orbit_eV": 5.39, "least_direct_gap_with_spin_orbit_eV": 5.39}, "ground_state": {"method": "r²SCAN", "program": "dft", "energy_above_hull_meV_per_atom": 186, "band_gap_eV": 3.85, "magnetic_order": "none"}, "notes_on_the_results": {"notes": ["Other k-points, in another valley or along a flat band, lie so near an edge in energy that whether the gap is direct is too close to tell. Taken at face value, the valence band is 0.03 eV lower at the zone-boundary point k = (0, 0.5, 1) than at Γ.", "On 25 k-points, with the screening and the empty bands cut off at 100 eV, G₀W₀'s gap is an unconverged 5.29 eV between the two states that form the edges with the basis correction, but before the bands mix. Extrapolating the mesh, from 8 and 25 points, changes that by 0.00 eV. The DFT code's own correction for the incomplete basis, taken from two further runs on that finer mesh, one without it and one with it and with the program's own choice of bands and screening cutoff, changes it by +0.41 eV. The self-energy's off-diagonal terms, which let the bands mix, are from one more run on that mesh, with more bands, and change the gap by −0.28 eV. The numerical error is about ±0.26 eV, mostly from the basis. The basis's share of that error isn't measured for this crystal, but is taken as 40% of the correction, and at least 0.25 eV. That of the mixing is taken as 1% of the gap.", "r²SCAN can mix the empty f levels of La with the d levels, which the off-diagonal terms can undo.", "The weights Z, the gaps between the same states and any remark on the bands' order are for the states before they mix.", "The compact f levels of La converge very slowly with the basis in GW, so where they form a band edge, the gap rests on the DFT code's correction for that basis, and may be off by a few tenths of an eV.", "The quasiparticle equation is linearised, but for the off-diagonal terms' effect, which is the difference between its roots with and without them. The weights Z are from the runs without the basis correction.", "The DFT code gives the quasiparticle levels and their correction for the basis, and our own scripts extrapolate them in k-points and interpolate them onto a denser mesh of k-points.", "The remaining notes are on the crystal's structure and ground state.", "The crystal's relaxation moved far from the starting structure."]}, "run_times": {"this_property": ["G₀W₀@r²SCAN quasiparticle energies with their ground state (16 atoms, 2×2×2 k-mesh, 698 bands, 100 eV screening cutoff): 40 s on 4 vCPUs (AMD EPYC).", "G₀W₀@r²SCAN quasiparticle energies with their ground state (16 atoms, 25 k-points, 698 bands, 100 eV screening cutoff): 48 s on 16 vCPUs (AMD EPYC).", "r²SCAN single point with band energies, 2 runs (16 atoms, 32 k-points): 9 s (bands at 1 k-point) and 10 s (bands at 4 k-points) on 4 vCPUs (AMD EPYC).", "G₀W₀@r²SCAN quasiparticle energies without the basis correction, with their ground state (16 atoms, 25 k-points, 698 bands, 100 eV screening cutoff): 1.9 min on 4 vCPUs (Intel Xeon).", "G₀W₀@r²SCAN quasiparticle energies with the basis correction, with their ground state (16 atoms, 25 k-points, 475 bands, 100 eV screening cutoff): 2.0 min on 4 vCPUs (Intel Xeon).", "G₀W₀@r²SCAN quasiparticle energies with the basis correction and off-diagonal terms, with their ground state (16 atoms, 25 k-points, 590 bands, 100 eV screening cutoff): 11 min on 4 vCPUs (Intel Xeon).", "r²SCAN+SOC single point with band energies (16 atoms, 32 k-points, with a search for the band edges over many further k-points): 19 s on 16 vCPUs (AMD EPYC).", "Together these used 82 vCPU-minutes."]}}